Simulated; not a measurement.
{"formula": "Zn13Ga3", "space_group": "Amm2", "property": "optical response and colour of a metal", "method": {"name": "r²SCAN", "program": "dft", "known_error": "In our tests on 21 metals, its reflectance near 633 nm missed the measured one by 4 percentage points in the median, but by 19 to 28 in copper, TiN and AuAl₂, and in an earlier test by 38 in VN."}, "notes": ["The spectrum is that of independent particles, without local fields or spin–orbit coupling. The free electrons' damping isn't calculated, but taken as 0.1 eV. The transitions between bands are smeared by 0.1 eV, and their lifetimes, which would smooth peaks and dips, are left out.", "A reflectance is a flat surface's at normal incidence, and the colour is that of its mirror reflection in daylight. They and ε are means over polarisations. The film is free-standing and has that mean ε, and the sunlight is AM1.5G. The sphere is far smaller than the wavelength, and a value for a range is a mean over photon energy. The dip is the lowest clear local minimum from 390 to 750 nm, and its place is only rough.", "The lowest plasmon is taken as the first energy at which ε₁ rises through zero with an ε₂ under 2, or under 5 if that zero is sharp. The strongest peak of energy loss can lie far higher. Over 8 eV ε₁ often grazes zero, so the plasmon can be many eV wide, and another zero could have counted. Its energy hasn't been tested against measurement."], "caution": "The crystal's structure or ground state is in some doubt; see the notes after the results.", "structure": {"cell": {"a": 5.036, "b": 8.326, "c": 13.134}, "sites": [["Zn", "2a", 0, 0, -0.0011], ["Zn", "2a", 0, 0, 0.4931], ["Zn", "2b", 0.5, 0, 0], ["Zn", "4c", 0.2494, 0, 0.3146], ["Zn", "4d", 0, 0.2496, 0.2436], ["Zn", "4e", 0.5, 0.2492, 0.2437], ["Zn", "8f", 0.2496, 0.2506, 1.0674], ["Ga", "2b", 0.5, 0, 0.4921], ["Ga", "4c", 0.2505, 0, 0.8207]], "relaxed_in": "r²SCAN", "starting_structure": "a calculated one from the Alexandria database"}, "values": {"unscreened_plasma_energy_of_free_electrons_eV": 6.57, "least_unscreened_plasma_energy_over_polarisations_eV": 6.4, "polarisation_of_plasmon_and_onset": "none, as they are those of the mean ε", "lowest_plasmon_eV": 12.21, "interband_onset_eV": null, "reflectance_percent": {"450 nm": 61, "550 nm": 57, "633 nm": 56, "650 nm": 57}, "permittivity_at_633_nm": {"ε1": 2.0, "ε2": 20}, "dip_in_reflectance": {"wavelength_nm": 600, "reflectance_percent": 54}, "interband_ε2": {"0.5 eV": 65, "0.75 eV": 21, "1 eV": 10, "1.25 eV": 8.5, "1.5 eV": 14, "2 eV": 20, "3 eV": 18, "5 eV": 4.0}, "colour_CIELAB": {"L*": 80, "a*": 0, "b*": -4, "C*": 4}, "sunlight_absorbed_by_an_opaque_piece_percent": 32, "daylight_through_a_10_nm_film_percent": 18, "width_of_hyperbolic_range_eV": 0.0, "absorption_of_a_small_sphere_in_water_um2_per_um3": {"400 to 700 nm": 13, "700 to 1350 nm": 5.6}, "mean_interband_ε2_from_800_to_2500_nm": 18}, "ground_state": {"method": "r²SCAN", "program": "dft", "energy_above_hull_meV_per_atom": 28, "magnetic_order": "none"}, "notes_on_the_results": {"notes": ["The free electrons' plasma energy is 6.57 eV (6.9 along a, 6.4 along b and 6.4 along c). The mean ε₁ first rises through zero at 1.85 eV, but with an ε₂ of 18 that is too damped to count as a plasmon. The lowest zero that is sharp, or has little loss, is the plasmon at 12.21 eV.", "Up to 8 eV, the mean ε₂ of the transitions between bands has a local peak of 26 at 2.6 eV. It is already over 1 at 0.3 eV, the lowest energy that is looked at, so no onset is given. A clear window, in which it stays under 1 just above the plasmon, is looked for only where the plasmon lies under 5 eV.", "At 633 nm, by axis, ε is 15 + 35i along a, −6.1 + 13i along b and −3.1 + 12i along c. Depending on the polarisation, it reflects 58% along a, 58% along b and 52% along c, a contrast of 7 points by the unrounded values.", "The absorption of a small sphere of it in water has no strong, clear peak between 0.5 and 5 eV, but rises to 74 μm² per μm³ by 5 eV. The sphere's plasmon needs ε₁ near −3.5 and a small ε₂.", "From 1.32 eV to 2.23 eV, ε₁ is negative for one polarisation and positive for another, and that is the widest of several such stretches. But to count as hyperbolic it has to be larger in size than ε₂ in both, and no such range is 0.05 eV wide. Within that stretch it comes nearest at 1.88 eV, where ε is 15 + 29i along a, −7.9 + 15i along b and −4.5 + 12i along c.", "The remaining notes are on the crystal's structure and ground state.", "The crystal's relaxation moved far from the starting structure."]}, "run_times": {"this_property": ["r²SCAN single point with independent-particle optics (16 atoms, 224 k-points, 112-point k-mesh for the optics, 182 bands, k·p interpolation between the k-points): 4.8 min on 4 vCPUs (Intel Xeon)."]}}